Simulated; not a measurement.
{"formula": "AuGeTeO6", "space_group": "C2/c", "property": "band gap", "method": {"name": "HSE06, without phonons or spin–orbit coupling, but for the values that name the coupling", "program": "dft", "known_error": "We have no test on such magnets, and in our tests on 44 magnetic insulators of 3d metals HSE06 missed the measured gap by 0.7 eV on average."}, "notes": ["Whether the gap is direct is judged in the zone of the magnetic cell, which is twice as large as the crystal's primitive cell and folds its bands.", "That is with the moments along c, and is only an estimate, since a magnet's band edges may be other states in the two methods.", "The remaining notes are on the crystal's structure and ground state.", "r²SCAN can choose the wrong magnetic order, or give one to a crystal that really has none."], "caution": "The crystal's structure or ground state is in some doubt; see the notes after the results.", "structure": {"cell": {"a": 5.017, "b": 8.961, "c": 9.847, "beta": 92.8}, "sites": [["Au", "4a", 0, 0, 0], ["Ge", "4e", 0, 0.2886, 0.25], ["Te", "4e", 0, 0.6208, 0.25], ["O", "8f", 0.1426, 0.4538, 0.3558], ["O", "8f", 0.1904, 0.1426, 0.3625], ["O", "8f", 0.2044, 0.2357, 0.8528]], "relaxed_in": "r²SCAN", "starting_structure": "a calculated one from the Alexandria database"}, "values": {"band_gap_eV": 2.05, "gap_type": "indirect", "least_direct_gap_eV": 2.12, "band_gap_with_spin_orbit_eV": 2.0, "sizes_of_the_largest_moments_within_atomic_spheres_μB": {"Au": 0.55}}, "ground_state": {"method": "r²SCAN", "program": "dft", "energy_above_hull_meV_per_atom": 72, "band_gap_eV": 0.83, "band_gap_with_spin_orbit_eV": 0.78, "magnetic_order": "antiferromagnetic"}, "notes_on_the_results": {"notes": ["The gap with spin–orbit coupling is HSE06's, less the 0.05 eV that the coupling takes from the gap in r²SCAN on this structure.", "The remaining notes are on the crystal's structure and ground state.", "The crystal's relaxation began in space group P-31c with 18 atoms in the primitive cell, and didn't keep that symmetry.", "Against the structure on which the magnetic orders were first compared, the lowest one's relaxation strains the crystal by up to 3.0% and shifts atoms by up to 0.46 Å."]}, "run_times": {"this_property": ["HSE06 single point with band energies (36 atoms, 16 k-points, bands at 7 k-points, spin-polarised): 1.9 min on 16 vCPUs (AMD EPYC)."]}}